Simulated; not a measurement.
{"fragment": "cyclo[CCHCH(O)CHCH]", "formula": "C5H4O", "face": "Pt(111)", "about": "Part of a network of reactions for the thermal atomic layer deposition of Pt on itself. The slab was cut from the crystal at rev-vdW-DF2's lattice (a = 3.954 Å), and is 6.8 Å thick, with its lowest 50% of atoms held. In rev-vdW-DF2's tests of this slab with Cl, CO and an adatom, a finer k-mesh than the energies' moved an energy of adsorption by up to 0.02 eV (1.5%), a wider cell (where the site was the same) by 0.03 eV (1.7%), and more held layers by 0.04 eV (2.7%), where the percentages are of those energies' mean size.", "method": "Plane-wave PAW DFT. rev-vdW-DF2 made the structures and vibrations, from starts that learned potentials proposed, and r²SCAN+rVV10, optB88-vdW and RPBE are single points on those structures. optB88-vdW is close kin to rev-vdW-DF2, so their agreement shows little, and RPBE has no dispersion, so it binds large fragments too weakly. A star marks what is adsorbed. Each fragment is alone in its cell on a clean face, where a film that grows is crowded and rough. Energies are electronic, with no zero-point energy unless they say so. The slab is Pt76, with its lowest 38 atoms held, in a cell of 1.29 nm² by 22.5 Å, with a dipole correction. Its k-mesh is 2×2 shifted for structures and 3×3 shifted for energies, which are extrapolated from a Gaussian smearing of 0.2 eV. Each energy had a search for lower electronic states. rev-vdW-DF2's also tested for a magnet, and the other methods have spin only where it found one. Free molecules and solids were relaxed in rev-vdW-DF2 too, in cells and meshes of their own, and each method has one cutoff for them and the slab. Atoms count as bonded within 1.22 times the sum of their covalent radii plus 0.1 Å, and hollows of different stacking aren't told apart. Wavenumbers are with the slab held still, so by the reduced mass the stretch of a bond to one of its atoms is too low, by up to about half where that atom is much the lighter.", "search": "The learned potential PET-MAD relaxed 112 starts, which were made by docking it at random sites. It then tried 96 changes to the lowest. Another learned potential relaxed 144 more starts. DFT relaxed 2 of the proposed structures.", "known_errors": ["Against 9 binding energies of H, O and small molecules on Ru, Rh and Ir, derived from measurements, the mean absolute error was 0.33 eV (29% of the mean size) in rev-vdW-DF2, 0.49 (43%) in r²SCAN+rVV10, 0.33 (29%) in optB88-vdW and 0.29 (25%) in RPBE. In rev-vdW-DF2, all of them were too strong. RPBE's error is mostly that of NH₃ and two alkanes, which it binds too weakly or not at all. In rev-vdW-DF2, 7 differences between them of over 0.2 eV (0.61 on average) were 25% off, and 100% had the right sign. So rev-vdW-DF2 missed our pass mark (0.2 eV and 25%, with differences under 50% off and 85% right in sign). Trends between faces are barely tested. No measured case had a halogen, a precursor or a large ligand, or was on Mo or a compound.", "A random 75 early fragments were searched again, about three times as hard and from another seed. In rev-vdW-DF2 that found a state over 0.1 eV lower (3% of a mean formation energy) in 6 of them, by at most 0.8 eV. The larger ones among them had had about 50 to 65 starts on PET-MAD, where later ones have 112."], "first_starts_that_became_something_else_on_PET-MAD": {"cyclo[C(O)CHCCHCH]* + H*": 26, "[C]1[CH][CH]2[O][CH]2[CH]1*": 4, "cyclo[C(O)CH2CHCCH]*": 2, "cyclo[CCCH(O)CHCH]* + H*": 2, "others": 3}, "formation_energy_eV": {"reaction": "H2O(g) + 5 CH4(g) → cyclo[CCHCH(O)CHCH]* + 9 H2(g)", "rev-vdW-DF2": 6.35, "r²SCAN+rVV10": 6.73, "optB88-vdW": 6.45, "RPBE": 8.62, "range": "2.27 eV, 32% of their mean size (0.38 eV without RPBE)", "signs": "agree"}, "in_rev-vdW-DF2": {"bonded": "O to 1 Pt; C to 1 Pt (×3); C to 2 Pt", "bonds_to_the_slab_Å": {"O1–Pt(s)": [2.02], "C4–Pt(s)": [2.09], "C6–Pt(s)": [1.97, 2.46], "C7–Pt(s)": [2.16], "C9–Pt(s)": [2.22]}, "own_bonds_Å": {"O1–C2": 1.39, "C2–C4": 1.57, "C4–C6": 1.47, "C6–C7": 1.46, "C2–C9": 1.52, "C7–C9": 1.42}, "bader_charge_e": -0.33, "bader_charges_e": {"O1": -0.89, "C2": 0.58, "C4": -0.07, "C6": -0.11, "C7": -0.07, "C9": -0.06}, "work_function_eV": {"clean": 5.95, "with_it": 5.2}, "d_band_centre_of_the_bonded_atoms_when_clean_eV": -2.18, "largest_move_of_a_slab_atom_Å": 0.29, "wavenumbers_cm-1": "126 186 198 293 391 398 421 467 552 600 723 758 817 839 889 906 937 997 1019 1057 1114 1139 1218 1247 1278 1329 2843 3009 3063 3098", "structure_Å": "O1 0.00 0.00 2.05; C2 -0.51 1.19 2.55; H3 -0.62 1.03 3.65; C4 -1.89 1.68 1.97; H5 -2.78 1.38 2.53; C6 -1.73 3.11 1.65; C7 -0.43 3.57 2.12; H8 -0.17 4.61 2.34; C9 0.38 2.42 2.35; H10 1.39 2.45 2.76; Pt(s) 0.41 0.01 0.07; Pt(s) -2.23 1.07 0.01; Pt(s) 0.24 2.88 0.19; Pt(s) -2.63 4.02 0.16"}, "run_times": ["a search for a fragment's poses with the learned potential PET-MAD (86 atoms): 506 s on 16 vCPUs (AMD EPYC).", "relaxations with a learned potential, and not DFT (86 atoms): 24 s on one shared H100.", "rev-vdW-DF2 relaxation of a slab, 3 runs (76 to 86 atoms): 85 to 112 s each on 16 vCPUs (AMD EPYC, Intel Xeon).", "rev-vdW-DF2 single point on a slab, with a search for lower electronic states, 3 runs (76 to 86 atoms): 46 to 772 s each on 16 vCPUs (AMD EPYC, Intel Xeon).", "r²SCAN+rVV10 single point on a slab, with a search for lower electronic states, 2 runs (76 to 86 atoms): 190 to 208 s each on 16 vCPUs (AMD EPYC).", "optB88-vdW single point on a slab, with a search for lower electronic states, 2 runs (76 to 86 atoms): 71 to 72 s each on 16 vCPUs (AMD EPYC).", "RPBE single point on a slab, with a search for lower electronic states, 2 runs (76 to 86 atoms): 54 to 78 s each on 16 vCPUs (AMD EPYC).", "rev-vdW-DF2 force constants of an adsorbate by finite differences in the DFT code, 2 runs (86 atoms): 674 to 1,259 s each on 16 vCPUs (AMD EPYC)."]}